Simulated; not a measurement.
{"formula": "SrZrGeO5", "space_group": "C2/c", "property": "spin–orbit splittings at the band edges", "method": {"name": "r²SCAN with spin–orbit coupling", "program": "dft", "known_error": "In our tests on 11 semiconductors with no atom heavier than tellurium, r²SCAN's split-off energies were typically 5% under the measured ones (in Carrier and Wei, arXiv:cond-mat/0403409), while its gaps are usually too narrow, and its spin splittings have had only one test against measurement (Sakano et al., arXiv:1205.3005)."}, "notes": ["The bands, and so the gap, were made self-consistent with spin–orbit coupling, with no atom moved.", "The crystal has an inversion, which with time reversal keeps every level twofold, so no band's spins are split.", "The remaining notes are on the crystal's structure and ground state.", "The gap in r²SCAN is typically 20 to 30% too narrow, by our tests."], "structure": {"cell": {"a": 6.985, "b": 9.364, "c": 7.526, "beta": 113.27}, "sites": [["Sr", "4e", 0, 0.3311, 0.25], ["Zr", "4a", 0, 0, 0], ["Ge", "4e", 0, 0.6822, 0.25], ["O", "4e", 0, 0.0754, 0.25], ["O", "8f", 0.1017, 0.2104, 0.6155], ["O", "8f", 0.184, 0.4344, 0.9128]], "relaxed_in": "r²SCAN", "starting_structure": "a calculated one from the Alexandria database"}, "values": {"r²SCAN_gap_without_the_coupling_eV": 4.35, "r²SCAN_gap_with_the_coupling_eV": 4.35, "valence_top_at": "Γ", "conduction_bottom_at": "Γ", "valence_spin_splitting_meV": 0, "valence_spin_splitting_coefficient_α_eV_Å": 0, "conduction_spin_splitting_meV": 0, "conduction_spin_splitting_coefficient_α_eV_Å": 0}, "ground_state": {"method": "r²SCAN", "program": "dft", "energy_above_hull_meV_per_atom": 0, "magnetic_order": "none"}, "notes_on_the_results": {"notes": ["Without the coupling, neither edge is a threefold level that lies clear of the other bands, so no split-off energy is given."]}, "run_times": {"this_property": ["r²SCAN+SOC single point with band energies (16 atoms, 45 k-points, with a search for the band edges over many further k-points): 18 s on 16 vCPUs (AMD EPYC)."]}}